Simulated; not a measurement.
{"formula": "CdReO4I", "space_group": "C2/m", "property": "spin–orbit splittings at the band edges", "method": {"name": "r²SCAN with spin–orbit coupling", "program": "dft", "known_error": "In our tests on 11 semiconductors with no atom heavier than tellurium, r²SCAN's split-off energies were typically 5% under the measured ones (in Carrier and Wei, arXiv:cond-mat/0403409), while its gaps are usually too narrow, and its spin splittings have had only one test against measurement (Sakano et al., arXiv:1205.3005)."}, "notes": ["The bands, and so the gap, were made self-consistent with spin–orbit coupling, with no atom moved.", "The crystal has an inversion, which with time reversal keeps every level twofold, so no band's spins are split.", "Coordinates of k are in the reciprocal axes of the conventional cell.", "The remaining notes are on the crystal's structure and ground state.", "The gap of an oxide of Zn, Cd, In or tetravalent Sn in r²SCAN is often half the real one."], "structure": {"cell": {"a": 9.946, "b": 7.399, "c": 10.167, "beta": 119.45}, "sites": [["Cd", "4i", 0.1718, 0, 0.2057], ["Re", "4i", 0.3703, 0, 0.655], ["O", "4i", 0.243, 0, 0.4627], ["O", "4i", 0.4419, 0, 0.3135], ["O", "8j", 0.1628, 0.3109, 0.2659], ["I", "4i", 0.1549, 0, 0.9191]], "relaxed_in": "r²SCAN", "starting_structure": "a calculated one from the Alexandria database"}, "values": {"r²SCAN_gap_without_the_coupling_eV": 2.3, "r²SCAN_gap_with_the_coupling_eV": 2.21, "valence_top_at": "zone-boundary point k = (1, 0, −0.5)", "conduction_bottom_at": "near k = (0.75, 0, −0.12)", "valence_spin_splitting_meV": 0, "valence_spin_splitting_coefficient_α_eV_Å": 0, "conduction_spin_splitting_meV": 0, "conduction_spin_splitting_coefficient_α_eV_Å": 0}, "ground_state": {"method": "r²SCAN", "program": "dft", "energy_above_hull_meV_per_atom": 14, "magnetic_order": "none"}, "notes_on_the_results": {"notes": ["Without the coupling, neither edge is a threefold level that lies clear of the other bands, so no split-off energy is given."]}, "run_times": {"this_property": ["r²SCAN+SOC single point with band energies (14 atoms, 36 k-points, with a search for the band edges over many further k-points): 27 s on 16 vCPUs (Intel Xeon)."]}}